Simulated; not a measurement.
{"title": "Si (adatom) + In (top layer) → Si (top layer) + In (adatom), on InAs(110), with its path", "sort": "an adatom's exchange into the top layer", "process": "epitaxy on InAs from the vapour, or its doping, pretreatment or contamination", "equation": "Si (adatom) + In (top layer) → Si (top layer) + In (adatom)", "surface": "InAs(110): unreconstructed, and the face of cleavage rather than the usual one of growth. It is clean. Before the step it holds one adatom, in the lowest place that was found outside the top layer. The displaced atom ends wherever the lowest path that was found leaves it, which needn't be its own lowest place.", "series": [{"series": "an adatom's exchange into the top layer, as the crystal changes (dopant: Si; its sublattice: cation sites; face: (110); cover: none)", "what_changes": "the crystal", "here": "InAs"}, {"series": "an adatom's exchange into the top layer, as the dopant changes (its sublattice: cation sites; crystal: InAs; face: (110); cover: none)", "what_changes": "the dopant", "here": "Si"}], "method": {"slab": "The slab has 5 atomic layers, and was built at the bulk's r²SCAN+rVV10 lattice constants. Its lowest layer is held, as is the underside's ending of H. The top's reconstruction and cover were chosen, and weren't tested against others. For this record DFT relaxed all but the 24 held atoms of the slab's 73 (In₃₀SiAs₃₀H₁₂), in a periodic cell of 12.90 by 12.17 Å at 90° (1.57 nm²) that is 25 Å high.", "dft": "Plane-wave PAW DFT in our DFT code, with a cutoff of 510 eV (around which the plane waves fade out), a 2×2 mesh of k-points shifted from Γ by 0.5 and 0.5 of a step, Gaussian smearing of 0.02 eV and a dipole correction. Structures were converged on r²SCAN+rVV10's own forces, to 0.03 eV/Å unless a doubt says otherwise, by our optimiser, in which a learned potential only chooses the next point. Each energy is then a single point with a search for lower electronic states, magnetic ones included. The values in HSE06-D3(BJ), rev-vdW-DF2 and RPBE are such single points on r²SCAN+rVV10's structures, and not those methods' own minima or saddles. RPBE has no dispersion term, so can put a state that dispersion binds, as it does a large adsorbed molecule, far too high.", "search": "Paths were searched with the potential PET-MAD (PET-MAD-S 1.6, learned from r²SCAN without spin), with D3(BJ) added. It relaxed 32 chains of images to 8 given ends, and found 32 paths, repeats included. 3 of the lowest paths were then tried in DFT. The record gives one that runs downhill from the gas if there is one, and otherwise the lowest, preferring those without side reactions. Each saddle has a negative curvature in DFT, and was followed down on both sides. A lower path, or another reaction altogether, may exist.", "zero_point_terms": "They are harmonic, from the vibrations of 6 atoms at and around the reacting bonds, with all the others held. Each is for r²SCAN+rVV10's own states, and needn't suit a method whose value is between others.", "warnings": "The optimiser's points go through the program's interface for dynamics, which can warn of a trajectory's energy whenever the search jumps to an unrelated structure. A real change of electronic state at a given structure shows against its single point, and is then listed as a doubt."}, "known_errors": ["This sort of step hasn't been checked against measurements. Where 17 of our saddles' energies from the gas were set against experiments, mostly for small molecules on silicon and metals, r²SCAN+rVV10 was off by 0.38 eV on average (70% of their mean size), and too low in 16. On the same structures the error was 0.30 eV (55%) in rev-vdW-DF2, 0.28 eV (51%) in RPBE.", "In 94 random steps of this kind, a second search with two to four times the tries found a path more than 0.1 eV lower, or one with no barrier, in 6, where barriers averaged 1.0 eV. Six slower ones hadn't ended, and neither search can find a mechanism that wasn't among its routes.", "On our structures, mostly of non-metals, VASP's single points repeated 133 of r²SCAN+rVV10's barriers to 0.008 eV on average (1% of their mean size), and 159 reaction energies to 0.012 eV (1%). A finer k-mesh moved such values by under 0.01 eV on average (under 1%), and by 0.17 eV at most.", "Energies are electronic ones, extrapolated to no smearing, with no zero-point, thermal or entropy terms and no spin–orbit coupling. They hold for this slab and coverage, and the slab's size wasn't varied for this case."], "reacting_bonds": {"site_and_mechanism": "the Si adatom takes a top In atom's place, and pushes it out onto the surface"}, "outcome": "Two saddles were found on the path.", "values": [{"quantity": "barrier"}, {"quantity": "reverse barrier"}, {"quantity": "reaction energy", "definition": "The energy of the path's end less that of the surface before the step. It's negative where the step releases energy. The product is the minimum in which this path ends, and may not be the lowest.", "eV": {"r²SCAN+rVV10": -1.04, "HSE06-D3(BJ)": -1.14, "rev-vdW-DF2": -1.29, "RPBE": -1.39}, "agreement": "The slab's 3 methods with dispersion agree on the sign, and span 0.25 eV, or 24% of r²SCAN+rVV10's value. RPBE, without dispersion, has the same sign as r²SCAN+rVV10.", "zero_point_term_to_add_eV": {"r²SCAN+rVV10": 0.01}}], "states": {"about": "All of these are r²SCAN+rVV10's, unless a key names another method. An atom's number is its place in the cell, and a bonded neighbour is any atom within about 1.3 times the sum of the covalent radii, which at a saddle can be a mere contact. Energies count from the surface before the step, with any arriving gas far away. An imaginary wavenumber is from DFT's curvature along a direction that the optimiser's model gave, so its size is a lower limit. A slab's gap and edges are those of the whole thin slab at its k-points, surface states and underside included, so they aren't the material's own. Those points omit Γ, so they can overstate even the slab's gap, and serve only to compare states. The dipole is the whole cell's, and is positive where its positive end is on top.", "in_order": [{"state": "the surface before the step", "is": "a minimum", "energy_eV": 0.0, "bonded_neighbours_Å": {"In9": "As6 2.61, As21 2.63, As5 2.79, Si73 2.64", "Si73": "As5 2.37, In9 2.64, In8 2.68"}, "bader_charges_e": {"In9": 0.67, "Si73": 0.18}, "gap_eV": {"r²SCAN+rVV10": 0.97, "HSE06-D3(BJ)": 1.38}, "band_edges_from_the_vacuum_eV": {"r²SCAN+rVV10": {"highest_filled": -5.02, "lowest_empty": -4.05}, "HSE06-D3(BJ)": {"highest_filled": -5.16, "lowest_empty": -3.77}}, "dipole_e_Å": 0.13}, {"state": "the path's start", "is": "a minimum", "energy_eV": 0.0}, {"state": "saddle 1", "is": "a saddle", "energy_eV": 0.46, "imaginary_wavenumber_per_cm": 71, "bonded_neighbours_Å": {"In9": "Si73 2.51, As21 2.56, As6 2.72", "Si73": "As5 2.37, In9 2.51"}, "bader_charges_e": {"In9": 0.49, "Si73": 0.38}, "gap_eV": {"r²SCAN+rVV10": 1.09, "HSE06-D3(BJ)": 1.47}, "dipole_e_Å": 0.04, "other_bonds_since_the_reactants": "As5–In9 and In8–Si73 parted"}, {"state": "intermediate 1", "is": "a minimum", "energy_eV": 0.28, "other_bonds_since_the_reactants": "As6–Si73 formed, and As6–In9 and In8–Si73 parted"}, {"state": "saddle 2", "is": "a saddle", "energy_eV": 0.4, "imaginary_wavenumber_per_cm": 26, "bonded_neighbours_Å": {"In9": "As21 2.69, Si73 2.69", "Si73": "As5 2.41, As6 2.41, In9 2.69"}, "bader_charges_e": {"In9": 0.57, "Si73": 0.46}, "gap_eV": {"r²SCAN+rVV10": 1.0, "HSE06-D3(BJ)": 1.25}, "dipole_e_Å": 0.08, "other_bonds_since_the_reactants": "As6–Si73 formed, and As5–In9, As6–In9 and In8–Si73 parted"}, {"state": "the path's end", "is": "a minimum", "energy_eV": -1.04, "bonded_neighbours_Å": {"In9": "Si73 2.90, As11 3.20, As12 3.20", "Si73": "As21 2.40, As5 2.45, As6 2.45, In9 2.90"}, "bader_charges_e": {"In9": 0.46, "Si73": 0.57}, "gap_eV": {"r²SCAN+rVV10": 1.19, "HSE06-D3(BJ)": 1.47}, "dipole_e_Å": 0.23, "other_bonds_since_the_reactants": "As6–Si73, In9–As11, In9–As12 and As21–Si73 formed, and As5–In9, As6–In9, In8–Si73 and In9–As21 parted"}]}, "structures": {"about": "Positions in Å of the reacting groups and the atoms that hold them, with the vacuum along +z. The slab is periodic in its plane, so two bonded atoms may be printed a cell apart. The minima and saddles are r²SCAN+rVV10's.", "the path's start": "As5 6.39 4.23 15.97; As6 10.73 4.26 16.35; In8 4.17 5.81 15.83; In9 8.70 5.82 15.86; As11 6.45 10.27 16.27; As12 10.77 10.31 16.27; As21 8.61 7.50 13.84; Si73 6.45 6.28 17.15", "saddle 1": "As5 6.15 3.79 16.49; As6 10.64 4.26 16.29; In8 4.24 5.42 15.61; In9 8.75 6.16 15.81; As11 6.45 10.34 16.28; As12 10.76 10.32 16.26; As21 8.63 7.60 13.70; Si73 7.75 4.96 17.78", "the path's end": "As5 6.74 4.58 16.18; As6 10.46 4.58 16.18; In8 4.37 5.58 15.59; In9 8.60 8.39 17.72; As11 6.51 10.28 16.22; As12 10.69 10.28 16.22; As21 8.60 7.37 13.83; Si73 8.60 6.14 15.89"}, "run_times": ["relaxations with the learned potential PET-MAD and D3(BJ), 5 runs (73 atoms): 35 to 58 s each on 8 vCPUs (AMD EPYC, Intel Xeon).", "r²SCAN+rVV10 relaxation in our DFT code, with the learned potential PET-MAD choosing the steps, 4 runs (73 atoms): 104 to 179 s each on 16 vCPUs (AMD EPYC, Intel Xeon).", "r²SCAN+rVV10 single point in our DFT code, with a search for lower electronic states, 14 runs (73 atoms): 142 to 550 s each on 16 vCPUs (AMD EPYC, Intel Xeon).", "search for the step's paths with the learned potential PET-MAD and D3(BJ) (73 atoms): 1,611 s on 16 vCPUs (AMD EPYC).", "r²SCAN+rVV10 search for saddles and their ends in our DFT code, with the learned potential PET-MAD choosing the steps, 2 runs (73 atoms): 4,885 to 7,710 s each on 16 vCPUs (AMD EPYC).", "rev-vdW-DF2 single point in our DFT code, with a search for lower electronic states (73 atoms): 201 s on 16 vCPUs (AMD EPYC).", "RPBE single point in our DFT code, with a search for lower electronic states (73 atoms): 160 s on 16 vCPUs (AMD EPYC).", "HSE06-D3(BJ) single point in our DFT code, with a search for lower electronic states (73 atoms): 24 s on one H200.", "rev-vdW-DF2 single points on 3 structures in our DFT code, with a search for lower electronic states (73 atoms): 488 s on 16 vCPUs (AMD EPYC).", "RPBE single points on 3 structures in our DFT code, with a search for lower electronic states (73 atoms): 343 s on 16 vCPUs (AMD EPYC).", "HSE06-D3(BJ) single points on 3 structures in our DFT code, with a search for lower electronic states (73 atoms): 82 s on one H200.", "r²SCAN+rVV10 force constants by finite differences in our DFT code, 4 runs (73 atoms): 749 to 914 s each on 16 vCPUs (AMD EPYC, Intel Xeon)."]}